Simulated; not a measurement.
{"formula": "Co8FeS8", "space_group": "Fm-3m", "property": "magnetic ordering temperature, exchange couplings and magnons", "method": {"name": "r²SCAN linear response, with a classical Monte Carlo", "program": "The DFT code and UppASD 6.0.2"}, "notes": ["The spins are turned slightly, with all the electrons free to relax, and the energy is mapped on E = −Σ J e·e over pairs of unit vectors, so a positive J favours parallel spins.", "The response is on a k-mesh of 432 points, with 182 empty bands and a smearing of 0.1 eV.", "The model leaves out anisotropy, which can hold a collinear order against a small gain.", "The Curie–Weiss temperature is much rougher than an ordering temperature, and can have the wrong sign where couplings compete.", "A coupling's neighbours are the number of such pairs that an atom of its first site has, on average."], "caution": "Some of these results are doubtful; see the notes after them.", "structure": {"cell": {"a": 9.692}, "sites": [["Co", "32f", 0.3743, 0.3743, 0.3743], ["Fe", "4a", 0, 0, 0], ["S", "8c", 0.25, 0.25, 0.25], ["S", "24e", 0.2356, 0, 0]], "relaxed_in": "r²SCAN", "starting_structure": "a calculated one from the Materials Project"}, "values": {"curie_temperature_K": null, "mean_field_temperature_K": null, "curie_weiss_temperature_K": -13, "model_keeps_the_order": false, "magnon_bandwidth_meV": null, "mean_spins_with_what_they_induce_μB": {"Co": 0.13, "Fe": 0.09}, "chief_couplings": [{"pair": "Co–Co", "distance_Å": 2.44, "neighbours": 3, "spins": "parallel", "J_meV": 0.02}, {"pair": "Co–Co", "distance_Å": 3.41, "neighbours": 3, "spins": "parallel", "J_meV": -0.28}, {"pair": "Co–Co", "distance_Å": 3.45, "neighbours": 3, "spins": "parallel", "J_meV": -0.38}, {"pair": "Co–Co", "distance_Å": 4.19, "neighbours": 3, "spins": "parallel", "J_meV": 0.14}, {"pair": "Co–Co", "distance_Å": 4.22, "neighbours": 1, "spins": "parallel", "J_meV": -0.61}, {"pair": "Co–Co", "distance_Å": 10.28, "neighbours": 3, "spins": "parallel", "J_meV": 0.11}, {"pair": "Co–Co", "distance_Å": 10.28, "neighbours": 15, "spins": "parallel", "J_meV": 0.01}, {"pair": "Co–Fe", "distance_Å": 4.02, "neighbours": 3, "spins": "opposed", "J_meV": -0.29}, {"pair": "Co–Fe", "distance_Å": 6.3, "neighbours": 3, "spins": "opposed", "J_meV": -0.08}]}, "ground_state": {"method": "r²SCAN", "program": "dft", "energy_above_hull_meV_per_atom": 76, "magnetic_order": "ferrimagnetic", "kind_of_order_is_decided_in_this_method": false}, "notes_on_the_results": {"notes": ["No d or f shell in it has a moment of over 0.25 μB, so the model takes the atoms with the largest moments for its spins. Such moments needn't act as rigid spins, so its temperatures may be far off.", "In this calculation it is a metal.", "All of one atom's couplings add up to: Co −0.77, Fe +7.92 meV. In such a sum each counts as positive where it favours this order. The model fades them out between 7 and 14 Å, and each sum is of the faded ones, though the chief couplings are given whole. In the model, parallel spins lie 2.0 meV per spin above this order, with the structure held.", "Cooled in UppASD, the model ends in a spiral or canted state, 0.82 meV per spin below this order. That gain is 89.2% of the cooled state's energy. In that state the Co–Co pairs at 3.45 Å that are parallel in this order have a mean cosine of −0.33, and the Co–Fe pairs at 4.02 Å that are opposed in this order have a mean cosine of −0.30.", "In a classical Monte Carlo (UppASD) the cooled state orders at 2.7 K, against 7.2 K in mean field. Since that state isn't the collinear order that was calculated, neither of its temperatures is given as a value. Couplings from small turns may not hold so far from the calculated order, so they suggest only that turning some spins would lower it. Moments this small change their size as they turn, which the model leaves out, so the temperatures may be wrong by a factor of two or more. In a ferrimagnet the Curie–Weiss temperature describes only the susceptibility far above the transition, and says little about the transition itself.", "The remaining notes are on the crystal's structure and ground state.", "The magnetic order is undecided, since the lowest states are too close to rank with confidence. DFT often gives a metal weak moments that the real one lacks, so this one's may not be real."]}, "run_times": {"this_property": ["r²SCAN single point (17 atoms, 4×4×4 k-mesh, spin-polarised, light settings): 10 s on 4 vCPUs (AMD EPYC).", "r²SCAN single point with exchange couplings (17 atoms, 432 k-points, spin-polarised): 44 min on 16 vCPUs (AMD EPYC).", "UppASD, classical Heisenberg Monte Carlo temperature scan with the model's ground state (9 spins and 2,031 couplings per cell, supercells of some thousands of spins): 67 s on 16 vCPUs (AMD EPYC).", "Together these used 12 vCPU-hours."]}}